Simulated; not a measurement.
{"material": "Al(111) on LiYF₄(112) (scheelite structure)", "family": "metal films on oxides and halides", "design": {"metal": "Al(111)", "substrate": "LiYF4(112)"}, "interface": "Al(111) on LiYF₄(112) (scheelite structure)", "metal_structure": "fcc", "model": "A clean film on a clean face, at 0 K. It is strained to a common cell with at least six of its atoms to a layer, and never to a smaller one or a multiple of that, even where the two lattices match, so it usually meets the face at many different sites. The work of adhesion is the work to part them, or twice the metal's surface energy if that is less. The contact angle follows from it by the Young–Dupré equation.", "method": "r²SCAN+rVV10 with PAW at 450 eV, in the DFT code. The learned potential PET-MAD searched for the face's reconstruction and the film's placing, and DFT relaxed the lowest that it found, with the ceramic's lower half held and the film's outer layers rigid. There is no dipole correction. Each material's crystal and surface energy, and an insulator's band edges, were calculated once beforehand, and aren't among this design's timed runs.", "check_against_measurements": {"summary": "The work of adhesion was compared with published wetting, mostly read at second hand (Harding 1970, Ogino 1973, Li 1992, Gladkikh 2015, and others). Nearly all is of liquid drops, whose works were divided by 0.78, the median ratio of the liquids' measured tensions to the calculated surface energies. On 46 pairs, changes were 0.73 J/m² off, against 0.84 for predicting none, but changes of substrate alone were no better than predicting none, and Fe, Co and Ni on silica came out about 1 J/m² too low. So the least change is supported only for a change of metal. A single contact angle, fitted to all pairs, does better, at 0.60. Pairs that reacted in the laboratory were left out, though some are allowed here, such as Ti on MgO. The angle was not scored, and the height and the barrier are unchecked. Three pairs that were found later, on Y₂O₃ and BaTiO₃, were missed by 0.4 to 0.6 J/m², and leave those figures nearly as they are. Only 16 of the listed crystals were compared, so the rest are unchecked, as are films of Sb, Bi and compounds.", "properties": {"work of adhesion": {"bar": "missed, with an error in a change of 0.73 J/m² where at most 0.45 was allowed, and 73% of signs right where 80% were needed", "least_change_taken_as_resolved": "0.8 J/m²"}}, "failed": {"a work of adhesion's change between two substrates": "an error in a change of 0.68 J/m², against a bar of 0.45 and 0.60 for predicting no change"}}, "work_of_adhesion_J_per_m2": 0.35, "work_to_part_J_per_m2": 0.35, "work_to_part_before_sides_relax_J_per_m2": 0.64, "work_to_part_by_PET_MAD_J_per_m2": 0.32, "given_back_as_sides_relax_J_per_m2": {"film": 0.07, "ceramic": 0.22}, "contact_angle_degrees": 131, "metal_surface_energy_J_per_m2": 1.03, "ceramic_surface_energy_mean_of_both_faces_J_per_m2": 0.75, "first_layer_above_highest_ceramic_atom_angstrom": 2.2, "first_layer_to_nearest_ceramic_atom": {"Al–F": {"least_angstrom": 1.94, "mean_angstrom": 3.02, "film_atoms": 14, "film_atoms_near_the_least": 3, "near_means_within_angstrom": 0.35}, "Al–Li": {"least_angstrom": 3.41, "mean_angstrom": 3.99, "film_atoms": 14, "film_atoms_near_the_least": 6, "near_means_within_angstrom": 0.35}, "Al–Y": {"least_angstrom": 3.52, "mean_angstrom": 4.03, "film_atoms": 14, "film_atoms_near_the_least": 7, "near_means_within_angstrom": 0.35}}, "in_the_top_angstrom_of_a_cell_of_the_bare_face": "4 F", "area_angstrom2": 93.8, "film_principal_strains": [-0.0002, -0.0271], "angle_as_laid_between_film_shortest_in_plane_bond_and_face_shortest_repeat_degrees": 10.6, "k_mesh": [4, 2, 1], "electron_barrier_with_HSE06_edges_eV": 3.32, "ceramic_HSE06_gap_on_its_mesh_eV": 10.41, "barrier_range_over_the_middle_atoms_eV": 0.71, "barrier_definition": "The bulk's HSE06 conduction edge, lined up on the electrostatic potential at the slab's middle atoms, less the slab's r²SCAN+rVV10 Fermi level. The range is the span of those atoms' line-ups. That span is between single sites of a thin, relaxed slab, and isn't the mean's error. In 173 test designs the innermost atoms alone moved the mean by at most about 0.25 eV.", "bulk_HSE06_and_r2SCAN_edges_seconds_on_16_CPUs": 134, "crystals": ["LiYF₄ is indexed in I41/a, with a = 5.135 Å, c = 10.692 Å, as DFT relaxed it. It started from the Crystallography Open Database's entry 2001129, which PET-MAD relaxed first."], "structure_relaxed_by_PET_MAD": {"cell_angstrom": [[-7.261, 0.0, 0.0], [0.0, -12.925, 0.0], [0.0, 0.0, 28.763]], "elements": ["F", "F", "F", "F", "F", "F", "F", "F", "Li", "Li", "Li", "Li", "Y", "Y", "Y", "Y", "F", "F", "F", "F", "F", "F", "F", "F", "F", "F", "F", "F", "F", "F", "F", "F", "Li", "Li", "Li", "Li", "Y", "Y", "Y", "Y", "F", "F", "F", "F", "F", "F", "F", "F", "F", "F", "F", "F", "F", "F", "F", "F", "Li", "Li", "Li", "Li", "Y", "Y", "Y", "Y", "F", "F", "F", "F", "F", "F", "F", "F", "Al", "Al", "Al", "Al", "Al", "Al", "Al", "Al", "Al", "Al", "Al", "Al", "Al", "Al", "Al", "Al", "Al", "Al", "Al", "Al", "Al", "Al", "Al", "Al", "Al", "Al", "Al", "Al", "Al", "Al", "Al", "Al", "Al", "Al", "Al", "Al", "Al", "Al", "Al", "Al", "Al", "Al", "Al", "Al", "Al", "Al", "Al", "Al", "Al", "Al", "Al", "Al", "Al", "Al", "Al", "Al"], "positions_angstrom": [[-1.198, -5.653, 5.5], [-1.198, -12.116, 5.5], [-5.635, -5.433, 5.938], [-5.635, -11.895, 5.938], [-3.721, -1.295, 5.834], [-3.721, -7.757, 5.834], [-7.106, -1.952, 6.214], [-7.106, -8.415, 6.214], [-5.363, -0.77, 6.499], [-5.363, -7.232, 6.499], [-3.734, -4.193, 6.659], [-3.734, -10.655, 6.659], [-1.832, -0.933, 6.69], [-1.832, -7.395, 6.69], [-7.234, -4.217, 6.705], [-7.234, -10.68, 6.705], [-2.033, -3.234, 6.669], [-2.033, -9.696, 6.669], [-5.236, -3.502, 7.533], [-5.236, -9.964, 7.533], [-3.098, -5.683, 7.56], [-3.098, -12.146, 7.56], [-0.351, -6.054, 7.892], [-0.351, -12.516, 7.892], [-5.026, -1.01, 8.483], [-5.026, -7.472, 8.483], [-2.23, -1.293, 8.842], [-2.23, -7.755, 8.842], [-0.229, -3.393, 8.804], [-0.229, -9.855, 8.804], [-3.422, -3.844, 9.544], [-3.422, -10.306, 9.544], [-1.815, -2.888, 9.684], [-1.815, -9.35, 9.684], [0.0, -6.119, 9.683], [0.0, -12.582, 9.683], [-5.446, -2.888, 9.684], [-5.446, -9.35, 9.684], [-3.631, -6.119, 9.683], [-3.631, -12.582, 9.683], [-5.657, -5.168, 9.898], [-5.662, -11.617, 9.903], [-1.609, -5.696, 10.652], [-1.602, -12.107, 10.614], [-6.84, -1.26, 10.548], [-6.901, -7.759, 10.532], [-4.018, -1.518, 10.879], [-4.108, -7.973, 10.943], [-1.31, -3.109, 11.562], [-1.573, -9.484, 11.551], [-5.881, -3.305, 11.862], [-5.939, -9.765, 11.876], [-3.864, -5.517, 11.946], [-3.85, -11.824, 11.905], [-7.022, -5.899, 12.719], [-7.094, -12.28, 12.633], [-5.423, -4.858, 12.683], [-5.482, -11.436, 12.629], [-3.638, -1.742, 12.747], [-3.676, -8.204, 12.762], [-1.864, -4.901, 12.754], [-1.86, -11.393, 12.742], [-7.18, -1.627, 12.677], [-7.335, -8.143, 12.64], [-1.984, -0.731, 12.985], [-2.062, -7.196, 13.04], [-5.24, -1.097, 13.373], [-5.423, -7.971, 13.844], [-3.246, -3.425, 13.427], [-3.35, -9.906, 13.783], [-0.284, -3.503, 13.971], [-0.577, -9.904, 13.818], [-6.014, -10.797, 16.335], [-10.694, -9.97, 15.685], [-8.14, -8.997, 16.338], [-6.69, -13.621, 16.286], [-4.041, -12.699, 16.285], [-8.713, -11.773, 16.29], [-7.24, -16.414, 15.883], [-4.652, -15.493, 16.325], [-9.295, -14.592, 16.357], [-7.686, -19.204, 16.27], [-5.128, -18.248, 16.307], [-9.782, -17.396, 16.334], [-5.551, -20.978, 15.76], [-10.294, -20.171, 16.356], [-7.67, -10.548, 18.616], [-5.073, -9.601, 18.617], [-9.765, -8.72, 18.644], [-8.194, -13.316, 18.623], [-5.595, -12.388, 18.624], [-10.272, -11.452, 18.592], [-8.711, -16.102, 18.623], [-6.147, -15.168, 18.623], [-10.802, -14.241, 18.664], [-9.244, -18.859, 18.633], [-6.664, -17.922, 18.588], [-4.072, -17.012, 18.636], [-7.157, -20.696, 18.633], [-4.595, -19.793, 18.616], [-9.265, -10.23, 20.96], [-6.671, -9.306, 20.96], [-4.078, -8.383, 20.96], [-9.783, -12.999, 20.96], [-7.19, -12.076, 20.96], [-4.597, -11.153, 20.96], [-10.302, -15.769, 20.96], [-7.709, -14.845, 20.96], [-5.115, -13.922, 20.96], [-10.821, -18.538, 20.96], [-8.227, -17.615, 20.96], [-5.634, -16.692, 20.96], [-8.746, -20.384, 20.96], [-6.153, -19.461, 20.96], [-6.153, -10.845, 23.263], [-10.821, -9.922, 23.263], [-8.227, -8.998, 23.263], [-6.671, -13.614, 23.263], [-4.078, -12.691, 23.263], [-8.746, -11.768, 23.263], [-7.19, -16.384, 23.263], [-4.597, -15.461, 23.263], [-9.265, -14.538, 23.263], [-7.709, -19.154, 23.263], [-5.115, -18.23, 23.263], [-9.783, -17.307, 23.263], [-5.634, -21.0, 23.263], [-10.302, -20.077, 23.263]]}, "structure_relaxed_by_DFT": {"cell_angstrom": [[-7.261, 0.0, 0.0], [0.0, -12.925, 0.0], [0.0, 0.0, 28.763]], "elements": ["F", "F", "F", "F", "F", "F", "F", "F", "Li", "Li", "Li", "Li", "Y", "Y", "Y", "Y", "F", "F", "F", "F", "F", "F", "F", "F", "F", "F", "F", "F", "F", "F", "F", "F", "Li", "Li", "Li", "Li", "Y", "Y", "Y", "Y", "F", "F", "F", "F", "F", "F", "F", "F", "F", "F", "F", "F", "F", "F", "F", "F", "Li", "Li", "Li", "Li", "Y", "Y", "Y", "Y", "F", "F", "F", "F", "F", "F", "F", "F", "Al", "Al", "Al", "Al", "Al", "Al", "Al", "Al", "Al", "Al", "Al", "Al", "Al", "Al", "Al", "Al", "Al", "Al", "Al", "Al", "Al", "Al", "Al", "Al", "Al", "Al", "Al", "Al", "Al", "Al", "Al", "Al", "Al", "Al", "Al", "Al", "Al", "Al", "Al", "Al", "Al", "Al", "Al", "Al", "Al", "Al", "Al", "Al", "Al", "Al", "Al", "Al", "Al", "Al", "Al", "Al"], "positions_angstrom": [[-1.198, -5.653, 5.5], [-1.198, -12.116, 5.5], [-5.635, -5.433, 5.938], [-5.635, -11.895, 5.938], [-3.721, -1.295, 5.834], [-3.721, -7.757, 5.834], [-7.106, -1.952, 6.214], [-7.106, -8.415, 6.214], [-5.363, -0.77, 6.499], [-5.363, -7.232, 6.499], [-3.734, -4.193, 6.659], [-3.734, -10.655, 6.659], [-1.832, -0.933, 6.69], [-1.832, -7.395, 6.69], [-7.234, -4.217, 6.705], [-7.234, -10.68, 6.705], [-2.033, -3.234, 6.669], [-2.033, -9.696, 6.669], [-5.236, -3.502, 7.533], [-5.236, -9.964, 7.533], [-3.098, -5.683, 7.56], [-3.098, -12.146, 7.56], [-0.351, -6.054, 7.892], [-0.351, -12.516, 7.892], [-5.026, -1.01, 8.483], [-5.026, -7.472, 8.483], [-2.23, -1.293, 8.842], [-2.23, -7.755, 8.842], [-0.229, -3.393, 8.804], [-0.229, -9.855, 8.804], [-3.422, -3.844, 9.544], [-3.422, -10.306, 9.544], [-1.815, -2.888, 9.684], [-1.815, -9.35, 9.684], [0.0, -6.119, 9.683], [0.0, -12.582, 9.683], [-5.446, -2.888, 9.684], [-5.446, -9.35, 9.684], [-3.631, -6.119, 9.683], [-3.631, -12.582, 9.683], [-5.655, -5.16, 9.826], [-5.658, -11.615, 9.812], [-1.613, -5.668, 10.584], [-1.623, -12.093, 10.557], [-6.843, -1.268, 10.51], [-6.9, -7.763, 10.488], [-4.001, -1.525, 10.829], [-4.114, -7.973, 10.929], [-1.28, -3.113, 11.521], [-1.555, -9.492, 11.508], [-5.859, -3.284, 11.834], [-5.926, -9.774, 11.832], [-3.864, -5.528, 11.881], [-3.86, -11.795, 11.851], [-7.011, -5.882, 12.609], [-7.127, -12.255, 12.536], [-5.377, -4.81, 12.713], [-5.476, -11.463, 12.704], [-3.646, -1.724, 12.712], [-3.715, -8.189, 12.828], [-1.851, -4.894, 12.737], [-1.877, -11.372, 12.739], [-7.19, -1.609, 12.672], [-7.32, -8.132, 12.618], [-1.996, -0.723, 12.868], [-2.049, -7.185, 12.921], [-5.238, -0.967, 13.202], [-5.464, -7.984, 13.856], [-3.301, -3.436, 13.286], [-3.352, -9.904, 13.796], [-0.274, -3.486, 13.933], [-0.56, -9.892, 13.759], [-6.072, -10.863, 16.232], [-10.741, -9.962, 15.736], [-8.166, -9.024, 16.287], [-6.681, -13.635, 16.196], [-4.058, -12.719, 16.172], [-8.726, -11.803, 16.213], [-7.234, -16.408, 15.893], [-4.624, -15.489, 16.235], [-9.279, -14.561, 16.253], [-7.698, -19.192, 16.172], [-5.125, -18.233, 16.19], [-9.795, -17.369, 16.243], [-5.569, -20.99, 15.829], [-10.277, -20.121, 16.226], [-7.691, -10.56, 18.552], [-5.085, -9.596, 18.482], [-9.784, -8.717, 18.537], [-8.226, -13.312, 18.524], [-5.62, -12.398, 18.527], [-10.312, -11.442, 18.473], [-8.73, -16.107, 18.521], [-6.173, -15.178, 18.512], [-10.822, -14.241, 18.56], [-9.261, -18.871, 18.524], [-6.685, -17.923, 18.488], [-4.085, -17.025, 18.539], [-7.158, -20.696, 18.534], [-4.609, -19.794, 18.491], [-9.257, -10.236, 20.867], [-6.664, -9.312, 20.867], [-4.07, -8.389, 20.867], [-9.776, -13.005, 20.867], [-7.182, -12.082, 20.867], [-4.589, -11.159, 20.867], [-10.294, -15.775, 20.867], [-7.701, -14.852, 20.867], [-5.108, -13.928, 20.867], [-10.813, -18.544, 20.867], [-8.22, -17.621, 20.867], [-5.626, -16.698, 20.867], [-8.738, -20.391, 20.867], [-6.145, -19.468, 20.867], [-6.145, -10.851, 23.17], [-10.813, -9.928, 23.17], [-8.22, -9.005, 23.17], [-6.664, -13.621, 23.17], [-4.07, -12.698, 23.17], [-8.738, -11.774, 23.17], [-7.182, -16.39, 23.17], [-4.589, -15.467, 23.17], [-9.257, -14.544, 23.17], [-7.701, -19.16, 23.17], [-5.108, -18.237, 23.17], [-9.776, -17.313, 23.17], [-5.626, -21.006, 23.17], [-10.294, -20.083, 23.17]]}, "run_times": ["search of a film's placings with PET-MAD (128 atoms): 115 s on 16 vCPUs (AMD EPYC).", "r²SCAN+rVV10 relaxation of a slab, 5 runs (56 to 128 atoms): 44 to 260 s each on 16 vCPUs (AMD EPYC, Intel Xeon).", "r²SCAN+rVV10 levels of a slab (128 atoms): 51 s on 16 vCPUs (AMD EPYC)."]}